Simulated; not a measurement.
{"material": "Ag(001) on WO₃(−101) (monoclinic tungsten trioxide structure)", "family": "metal films on oxides and halides", "design": {"metal": "Ag(001)", "substrate": "WO3(-101)"}, "interface": "Ag(001) on WO₃(−101) (monoclinic tungsten trioxide structure)", "metal_structure": "fcc", "model": "A clean film on a clean face, at 0 K. It is strained to a common cell with at least six of its atoms to a layer, and never to a smaller one or a multiple of that, even where the two lattices match, so it usually meets the face at many different sites. The work of adhesion is the work to part them, or twice the metal's surface energy if that is less. The contact angle follows from it by the Young–Dupré equation.", "method": "r²SCAN+rVV10 with PAW at 450 eV, in the DFT code. The learned potential PET-MAD searched for the face's reconstruction and the film's placing, and DFT relaxed the lowest that it found, with the ceramic's lower half held and the film's outer layers rigid. There is no dipole correction. Each material's crystal and surface energy, and an insulator's band edges, were calculated once beforehand, and aren't among this design's timed runs.", "check_against_measurements": {"summary": "The work of adhesion was compared with published wetting, mostly read at second hand (Harding 1970, Ogino 1973, Li 1992, Gladkikh 2015, and others). Nearly all is of liquid drops, whose works were divided by 0.78, the median ratio of the liquids' measured tensions to the calculated surface energies. On 46 pairs, changes were 0.73 J/m² off, against 0.84 for predicting none, but changes of substrate alone were no better than predicting none, and Fe, Co and Ni on silica came out about 1 J/m² too low. So the least change is supported only for a change of metal. A single contact angle, fitted to all pairs, does better, at 0.60. Pairs that reacted in the laboratory were left out, though some are allowed here, such as Ti on MgO. The angle was not scored, and the height and the barrier are unchecked. Three pairs that were found later, on Y₂O₃ and BaTiO₃, were missed by 0.4 to 0.6 J/m², and leave those figures nearly as they are. Only 16 of the listed crystals were compared, so the rest are unchecked, as are films of Sb, Bi and compounds.", "properties": {"work of adhesion": {"bar": "missed, with an error in a change of 0.73 J/m² where at most 0.45 was allowed, and 73% of signs right where 80% were needed", "least_change_taken_as_resolved": "0.8 J/m²"}}, "failed": {"a work of adhesion's change between two substrates": "an error in a change of 0.68 J/m², against a bar of 0.45 and 0.60 for predicting no change"}}, "warnings": ["A barrier below about 1 eV may be no barrier at all, since r²SCAN's Fermi level stops near its own conduction edge, which lies up to 0.8 eV below HSE06's.", "There is no Hubbard U, and no spin unless the metal is a magnet, so electrons that pass to the oxide's cations are poorly described."], "work_of_adhesion_J_per_m2": 0.72, "work_to_part_J_per_m2": 0.72, "work_to_part_before_sides_relax_J_per_m2": 1.06, "work_to_part_by_PET_MAD_J_per_m2": 0.68, "given_back_as_sides_relax_J_per_m2": {"film": 0.02, "ceramic": 0.32}, "contact_angle_degrees": 116, "metal_surface_energy_J_per_m2": 1.29, "ceramic_surface_energy_mean_of_both_faces_J_per_m2": 0.78, "first_layer_above_highest_ceramic_atom_angstrom": 1.78, "first_layer_to_nearest_ceramic_atom": {"Ag–W": {"least_angstrom": 3.77, "mean_angstrom": 4.31, "film_atoms": 13, "film_atoms_near_the_least": 7, "near_means_within_angstrom": 0.35}, "Ag–O": {"least_angstrom": 2.29, "mean_angstrom": 3.0, "film_atoms": 13, "film_atoms_near_the_least": 7, "near_means_within_angstrom": 0.35}}, "in_the_top_angstrom_of_a_cell_of_the_bare_face": "2 O", "area_angstrom2": 113.3, "film_principal_strains": [0.0371, 0.0116], "angle_as_laid_between_film_shortest_in_plane_bond_and_face_shortest_repeat_degrees": 11.6, "k_mesh": [3, 3, 1], "electron_barrier_with_HSE06_edges_eV": 0.05, "ceramic_HSE06_gap_on_its_mesh_eV": 3.1, "barrier_range_over_the_middle_atoms_eV": 0.45, "barrier_definition": "The bulk's HSE06 conduction edge, lined up on the electrostatic potential at the slab's middle atoms, less the slab's r²SCAN+rVV10 Fermi level. The range is the span of those atoms' line-ups. That span is between single sites of a thin, relaxed slab, and isn't the mean's error. In 173 test designs the innermost atoms alone moved the mean by at most about 0.25 eV.", "bulk_HSE06_and_r2SCAN_edges_seconds_on_16_CPUs": 1172, "crystals": ["WO₃ is indexed in P21/c, with a = 7.277 Å, b = 7.432 Å, c = 10.402 Å, β = 132.9°, as DFT relaxed it. It started from the Crystallography Open Database's entry 2106382, which PET-MAD relaxed first."], "structure_relaxed_by_PET_MAD": {"cell_angstrom": [[-7.619, 7.432, 0.0], [-7.619, -7.432, 0.0], [0.0, 0.0, 35.138]], "elements": ["W", "W", "W", "W", "O", "O", "O", "O", "O", "O", "O", "O", "O", "O", "O", "O", "O", "O", "O", "O", "O", "O", "O", "O", "O", "O", "O", "O", "W", "W", "W", "W", "W", "W", "W", "W", "O", "O", "O", "O", "O", "O", "O", "O", "O", "O", "O", "O", "O", "O", "O", "O", "O", "O", "O", "O", "O", "O", "O", "O", "W", "W", "W", "W", "W", "W", "W", "W", "O", "O", "O", "O", "O", "O", "O", "O", "O", "O", "O", "O", "O", "O", "O", "O", "O", "O", "O", "O", "O", "O", "O", "O", "W", "W", "W", "W", "W", "W", "W", "W", "O", "O", "O", "O", "O", "O", "O", "O", "O", "O", "O", "O", "O", "O", "O", "O", "O", "O", "O", "O", "O", "O", "O", "O", "W", "W", "W", "W", "Ag", "Ag", "Ag", "Ag", "Ag", "Ag", "Ag", "Ag", "Ag", "Ag", "Ag", "Ag", "Ag", "Ag", "Ag", "Ag", "Ag", "Ag", "Ag", "Ag", "Ag", "Ag", "Ag", "Ag", "Ag", "Ag", "Ag", "Ag", "Ag", "Ag", "Ag", "Ag", "Ag", "Ag", "Ag", "Ag", "Ag", "Ag", "Ag", "Ag", "Ag", "Ag", "Ag", "Ag", "Ag", "Ag", "Ag", "Ag", "Ag", "Ag", "Ag", "Ag"], "positions_angstrom": [[-10.818, -3.649, 7.18], [-10.818, 3.783, 7.18], [-3.421, 0.087, 7.182], [-11.04, 0.087, 7.182], [-10.7, -1.817, 7.352], [-3.081, -1.817, 7.352], [-11.168, 0.102, 5.5], [-3.549, 0.102, 5.5], [-10.736, 3.643, 5.501], [-10.736, -3.789, 5.501], [-3.531, 1.896, 7.521], [-11.15, 1.896, 7.521], [-4.948, 3.947, 8.006], [-4.948, -3.485, 8.006], [-12.684, -0.242, 8.013], [-5.064, -0.242, 8.013], [-1.636, 0.184, 7.977], [-9.256, 0.184, 7.977], [-9.154, -3.916, 8.002], [-9.154, 3.516, 8.002], [-9.336, -1.934, 9.701], [-9.336, 5.498, 9.701], [-7.039, 3.962, 9.605], [-7.039, -3.47, 9.605], [-7.199, -0.379, 9.626], [-14.818, -0.379, 9.626], [-5.478, 1.789, 9.605], [-13.097, 1.789, 9.605], [-9.236, -0.148, 9.821], [-1.616, -0.148, 9.821], [-5.035, 3.512, 9.832], [-5.035, -3.921, 9.832], [-13.09, -0.205, 9.907], [-5.47, -0.205, 9.907], [-8.735, -3.848, 9.886], [-8.735, 3.585, 9.886], [-12.616, -1.916, 10.19], [-4.997, -1.916, 10.19], [-10.899, -4.053, 10.058], [-10.899, 3.38, 10.058], [-10.971, 0.192, 10.033], [-3.351, 0.192, 10.033], [-8.686, -5.637, 10.076], [-8.686, 1.796, 10.076], [-8.792, -0.272, 11.707], [-1.172, -0.272, 11.707], [-8.776, -3.454, 11.703], [-8.776, 3.978, 11.703], [-5.533, 3.433, 11.713], [-5.533, -3.999, 11.713], [-5.512, 0.277, 11.705], [-13.131, 0.277, 11.705], [-12.62, -1.792, 13.18], [-5.001, -1.792, 13.18], [-3.254, 0.377, 13.228], [-10.873, 0.377, 13.228], [-10.969, -3.924, 13.229], [-10.969, 3.508, 13.229], [-8.666, -5.502, 13.272], [-8.666, 1.931, 13.272], [-5.446, 3.93, 13.497], [-5.446, -3.503, 13.497], [-1.131, 0.16, 13.502], [-8.751, 0.16, 13.502], [-9.283, -3.557, 13.569], [-9.283, 3.876, 13.569], [-4.968, 0.214, 13.574], [-12.588, 0.214, 13.574], [-9.354, -1.788, 13.811], [-9.353, 5.645, 13.811], [-14.684, -0.189, 13.868], [-7.063, -0.189, 13.865], [-7.156, 4.077, 13.867], [-7.157, -3.355, 13.864], [-5.396, 1.924, 13.898], [-13.016, 1.924, 13.896], [-4.845, 4.013, 15.402], [-4.861, -3.428, 15.412], [-12.493, -0.261, 15.416], [-4.87, -0.261, 15.415], [-1.69, 0.27, 15.41], [-9.294, 0.266, 15.42], [-9.249, -3.966, 15.427], [-9.252, 3.469, 15.427], [-9.19, -1.881, 17.114], [-9.191, 5.553, 17.109], [-7.039, 3.862, 16.982], [-7.045, -3.57, 17.02], [-7.12, -0.195, 16.994], [-14.748, -0.197, 16.969], [-5.284, 1.847, 16.98], [-12.904, 1.842, 16.991], [-9.246, -0.055, 17.204], [-1.622, -0.052, 17.187], [-4.939, 3.629, 17.168], [-4.934, -3.808, 17.185], [-12.995, -0.111, 17.211], [-5.364, -0.111, 17.208], [-8.792, -3.8, 17.226], [-8.782, 3.634, 17.222], [-12.683, -1.878, 17.564], [-5.048, -1.874, 17.56], [-10.838, -3.908, 17.565], [-10.831, 3.525, 17.571], [-10.959, 0.147, 17.585], [-3.332, 0.153, 17.584], [-8.773, -5.611, 17.487], [-8.774, 1.829, 17.488], [-8.73, -0.175, 19.174], [-1.093, -0.191, 19.174], [-8.651, -3.527, 19.188], [-8.592, 3.927, 19.18], [-5.491, 3.426, 19.143], [-5.476, -4.004, 19.15], [-5.574, 0.334, 19.138], [-13.236, 0.312, 19.137], [-6.758, 5.629, 19.896], [-6.789, -1.802, 19.796], [-14.916, -0.18, 21.858], [-7.161, -0.201, 21.802], [-6.821, 3.868, 21.863], [-6.918, -3.498, 21.808], [-7.378, -5.519, 20.22], [-7.394, 1.91, 20.221], [-6.975, 3.832, 20.075], [-7.004, -3.59, 20.031], [-14.812, 0.1, 20.088], [-7.165, 0.106, 20.045], [-24.128, 6.737, 23.548], [-19.918, 1.521, 23.638], [-19.343, -1.316, 23.645], [-23.598, 3.861, 23.569], [-22.922, 1.067, 23.615], [-22.298, -1.861, 23.555], [-21.7, -4.801, 23.613], [-26.424, 3.263, 23.624], [-25.81, 0.428, 23.629], [-25.264, -2.426, 23.632], [-17.072, 2.168, 23.636], [-28.633, -0.169, 23.57], [-20.482, 4.389, 23.547], [-15.264, 0.979, 25.56], [-18.81, 3.285, 25.585], [-18.175, 0.407, 25.588], [-22.304, 5.563, 25.545], [-21.725, 2.715, 25.559], [-21.15, -0.164, 25.566], [-20.568, -3.013, 25.572], [-25.2, 4.996, 25.562], [-24.628, 2.141, 25.575], [-24.04, -0.73, 25.569], [-23.458, -3.572, 25.561], [-27.601, 1.551, 25.573], [-27.024, -1.309, 25.561], [-24.062, 6.705, 27.601], [-19.959, 1.559, 27.601], [-19.373, -1.299, 27.601], [-23.476, 3.846, 27.601], [-22.889, 0.988, 27.601], [-22.303, -1.871, 27.601], [-21.717, -4.73, 27.601], [-26.406, 3.275, 27.601], [-25.82, 0.416, 27.601], [-25.234, -2.443, 27.601], [-17.028, 2.131, 27.601], [-28.75, -0.156, 27.601], [-20.545, 4.418, 27.601], [-15.27, 0.988, 29.638], [-18.787, 3.275, 29.638], [-18.2, 0.416, 29.638], [-22.303, 5.562, 29.638], [-21.717, 2.703, 29.638], [-21.131, -0.156, 29.638], [-20.545, -3.014, 29.638], [-25.234, 4.99, 29.638], [-24.648, 2.131, 29.638], [-24.062, -0.727, 29.638], [-23.476, -3.586, 29.638], [-27.578, 1.56, 29.638], [-26.992, -1.299, 29.638]]}, "structure_relaxed_by_DFT": {"cell_angstrom": [[-7.619, 7.432, 0.0], [-7.619, -7.432, 0.0], [0.0, 0.0, 35.138]], "elements": ["W", "W", "W", "W", "O", "O", "O", "O", "O", "O", "O", "O", "O", "O", "O", "O", "O", "O", "O", "O", "O", "O", "O", "O", "O", "O", "O", "O", "W", "W", "W", "W", "W", "W", "W", "W", "O", "O", "O", "O", "O", "O", "O", "O", "O", "O", "O", "O", "O", "O", "O", "O", "O", "O", "O", "O", "O", "O", "O", "O", "W", "W", "W", "W", "W", "W", "W", "W", "O", "O", "O", "O", "O", "O", "O", "O", "O", "O", "O", "O", "O", "O", "O", "O", "O", "O", "O", "O", "O", "O", "O", "O", "W", "W", "W", "W", "W", "W", "W", "W", "O", "O", "O", "O", "O", "O", "O", "O", "O", "O", "O", "O", "O", "O", "O", "O", "O", "O", "O", "O", "O", "O", "O", "O", "W", "W", "W", "W", "Ag", "Ag", "Ag", "Ag", "Ag", "Ag", "Ag", "Ag", "Ag", "Ag", "Ag", "Ag", "Ag", "Ag", "Ag", "Ag", "Ag", "Ag", "Ag", "Ag", "Ag", "Ag", "Ag", "Ag", "Ag", "Ag", "Ag", "Ag", "Ag", "Ag", "Ag", "Ag", "Ag", "Ag", "Ag", "Ag", "Ag", "Ag", "Ag", "Ag", "Ag", "Ag", "Ag", "Ag", "Ag", "Ag", "Ag", "Ag", "Ag", "Ag", "Ag", "Ag"], "positions_angstrom": [[-10.818, -3.649, 7.18], [-10.818, 3.783, 7.18], [-3.421, 0.087, 7.182], [-11.04, 0.087, 7.182], [-10.7, -1.817, 7.352], [-3.081, -1.817, 7.352], [-11.168, 0.102, 5.5], [-3.549, 0.102, 5.5], [-10.736, 3.643, 5.501], [-10.736, -3.789, 5.501], [-3.531, 1.896, 7.521], [-11.15, 1.896, 7.521], [-4.948, 3.947, 8.006], [-4.948, -3.485, 8.006], [-12.684, -0.242, 8.013], [-5.064, -0.242, 8.013], [-1.636, 0.184, 7.977], [-9.256, 0.184, 7.977], [-9.154, -3.916, 8.002], [-9.154, 3.516, 8.002], [-9.336, -1.934, 9.701], [-9.336, 5.498, 9.701], [-7.039, 3.962, 9.605], [-7.039, -3.47, 9.605], [-7.199, -0.379, 9.626], [-14.818, -0.379, 9.626], [-5.478, 1.789, 9.605], [-13.097, 1.789, 9.605], [-9.236, -0.148, 9.821], [-1.616, -0.148, 9.821], [-5.035, 3.512, 9.832], [-5.035, -3.921, 9.832], [-13.09, -0.205, 9.907], [-5.47, -0.205, 9.907], [-8.735, -3.848, 9.886], [-8.735, 3.585, 9.886], [-12.616, -1.916, 10.19], [-4.997, -1.916, 10.19], [-10.899, -4.053, 10.058], [-10.899, 3.38, 10.058], [-10.971, 0.192, 10.033], [-3.351, 0.192, 10.033], [-8.686, -5.637, 10.076], [-8.686, 1.796, 10.076], [-8.792, -0.272, 11.707], [-1.172, -0.272, 11.707], [-8.776, -3.454, 11.703], [-8.776, 3.978, 11.703], [-5.533, 3.433, 11.713], [-5.533, -3.999, 11.713], [-5.512, 0.277, 11.705], [-13.131, 0.277, 11.705], [-12.62, -1.792, 13.18], [-5.001, -1.792, 13.18], [-3.254, 0.377, 13.228], [-10.873, 0.377, 13.228], [-10.969, -3.924, 13.229], [-10.969, 3.508, 13.229], [-8.666, -5.502, 13.272], [-8.666, 1.931, 13.272], [-5.446, 3.93, 13.497], [-5.446, -3.503, 13.497], [-1.131, 0.16, 13.502], [-8.751, 0.16, 13.502], [-9.283, -3.557, 13.569], [-9.283, 3.876, 13.569], [-4.968, 0.214, 13.574], [-12.588, 0.214, 13.574], [-9.359, -1.776, 13.783], [-9.358, 5.658, 13.781], [-14.678, -0.201, 13.844], [-7.057, -0.2, 13.843], [-7.163, 4.089, 13.843], [-7.164, -3.343, 13.841], [-5.409, 1.936, 13.877], [-13.029, 1.936, 13.874], [-4.878, 4.026, 15.384], [-4.889, -3.412, 15.39], [-12.487, -0.245, 15.39], [-4.861, -0.248, 15.387], [-1.66, 0.288, 15.389], [-9.273, 0.288, 15.392], [-9.262, -3.948, 15.4], [-9.26, 3.492, 15.402], [-9.242, -1.852, 17.054], [-9.241, 5.581, 17.061], [-7.054, 3.924, 17.021], [-7.06, -3.509, 17.044], [-7.116, -0.197, 17.015], [-14.741, -0.199, 17.003], [-5.317, 1.868, 16.934], [-12.935, 1.864, 16.943], [-9.257, 0.003, 17.21], [-1.634, 0.004, 17.202], [-4.934, 3.672, 17.184], [-4.929, -3.763, 17.197], [-12.987, -0.054, 17.211], [-5.36, -0.055, 17.204], [-8.813, -3.735, 17.222], [-8.803, 3.698, 17.228], [-12.626, -1.855, 17.514], [-4.999, -1.853, 17.511], [-10.834, -3.929, 17.557], [-10.828, 3.505, 17.565], [-10.972, 0.224, 17.575], [-3.347, 0.228, 17.571], [-8.762, -5.58, 17.439], [-8.761, 1.855, 17.438], [-8.769, -0.16, 19.135], [-1.15, -0.169, 19.141], [-8.72, -3.488, 19.168], [-8.674, 3.943, 19.173], [-5.446, 3.467, 19.112], [-5.45, -3.963, 19.109], [-5.515, 0.323, 19.126], [-13.167, 0.311, 19.133], [-6.81, 5.634, 19.754], [-6.819, -1.798, 19.685], [-14.89, -0.152, 21.761], [-7.167, -0.183, 21.723], [-6.853, 3.908, 21.765], [-6.96, -3.482, 21.724], [-7.367, -5.512, 20.071], [-7.362, 1.914, 20.087], [-7.004, 3.815, 19.999], [-7.038, -3.608, 19.962], [-14.801, 0.075, 20.003], [-7.153, 0.074, 19.974], [-24.12, 6.74, 23.496], [-19.917, 1.537, 23.578], [-19.337, -1.308, 23.571], [-23.605, 3.872, 23.523], [-22.933, 1.087, 23.56], [-22.296, -1.85, 23.473], [-21.674, -4.807, 23.54], [-26.412, 3.266, 23.58], [-25.804, 0.436, 23.575], [-25.259, -2.421, 23.57], [-17.06, 2.166, 23.565], [-28.617, -0.169, 23.52], [-20.479, 4.396, 23.494], [-15.26, 0.986, 25.484], [-18.799, 3.287, 25.504], [-18.177, 0.417, 25.506], [-22.3, 5.569, 25.471], [-21.719, 2.722, 25.489], [-21.147, -0.161, 25.482], [-20.569, -3.002, 25.489], [-25.21, 5.007, 25.496], [-24.632, 2.143, 25.516], [-24.034, -0.73, 25.492], [-23.451, -3.57, 25.476], [-27.592, 1.56, 25.51], [-27.009, -1.303, 25.494], [-24.058, 6.71, 27.483], [-19.955, 1.565, 27.483], [-19.369, -1.294, 27.483], [-23.472, 3.852, 27.483], [-22.886, 0.993, 27.483], [-22.3, -1.866, 27.483], [-21.714, -4.724, 27.483], [-26.403, 3.28, 27.483], [-25.816, 0.421, 27.483], [-25.23, -2.437, 27.483], [-17.025, 2.136, 27.483], [-28.747, -0.15, 27.483], [-20.542, 4.423, 27.483], [-15.266, 0.993, 29.52], [-18.783, 3.28, 29.52], [-18.197, 0.421, 29.52], [-22.3, 5.567, 29.52], [-21.714, 2.708, 29.52], [-21.128, -0.15, 29.52], [-20.542, -3.009, 29.52], [-25.23, 4.995, 29.52], [-24.644, 2.136, 29.52], [-24.058, -0.722, 29.52], [-23.472, -3.581, 29.52], [-27.575, 1.565, 29.52], [-26.989, -1.294, 29.52]]}, "run_times": ["search of a film's placings with PET-MAD (180 atoms): 268 s on 16 vCPUs (AMD EPYC).", "r²SCAN+rVV10 relaxation of a slab, 5 runs (52 to 180 atoms): 134 to 1,494 s each on 16 vCPUs (AMD EPYC, Intel Xeon).", "r²SCAN+rVV10 levels of a slab (180 atoms): 259 s on 16 vCPUs (Intel Xeon)."]}